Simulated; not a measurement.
{"formula": "Ho2Fe17C3", "space_group": "R-3m", "property": "plasma frequency and Fermi velocity", "method": {"name": "r²SCAN", "program": "Our DFT code and BoltzTraP2 26.3.1", "known_error": "In our tests on 28 metals, its plasma frequencies missed the measured ones by 13% in the median and were mostly too high, most of all in the magnets Fe and FeSn, at 1.7 and 2.6 times the measured."}, "notes": ["BoltzTraP2 interpolated the bands from 663 irreducible k-points. The sums over the Fermi surface are at 300 K, without spin–orbit coupling. The plasma frequency is Drude's, unscreened. All electrons are taken to have one mean free path λ, which isn't calculated. Correlations that make electrons heavier are left out.", "These are the figures of the magnetic order that is given, and can change much with that order.", "The remaining notes are on the crystal's structure and ground state.", "Ho is calculated as trivalent, with its 4f electrons held in the core, so their moment and levels are left out. Its PAW file is pslibrary's, regenerated with an added f projector that was set by agreement with VASP.", "r²SCAN puts the magnetic metals Cr, Fe and Co too low in energy beside many of their compounds, so one that has been made can seem unstable, most of all where that element is among its competing phases.", "r²SCAN can give a metal moments that are too large, or that the real one lacks, and can choose the wrong order."], "structure": {"cell": {"a": 8.683, "c": 12.533}, "sites": [["Ho", "6c", 0, 0, 0.341], ["Fe", "6c", 0, 0, 0.0964], ["Fe", "9d", 0.5, 0, 0.5], ["Fe", "18f", 0.2834, 0, 0], ["Fe", "18h", 0.163, 0.837, 0.1797], ["C", "9e", 0.5, 0, 0]], "relaxed_in": "r²SCAN", "starting_structure": "a calculated one from the Materials Project"}, "values": {"plasma_frequency_eV": 2.16, "rms_fermi_velocity_1e5_m_per_s": 2.02, "resistivity_times_mean_free_path_1e-16_ohm_m2": 24.3, "lowest_plasma_frequency_eV": 2.06, "highest_plasma_frequency_eV": 2.34, "resistivity_times_mean_free_path_along_best_axis_1e-16_ohm_m2": 22.2, "resistivity_times_mean_free_path_along_worst_axis_1e-16_ohm_m2": 25.6, "spin_polarisation_of_current_percent": 52}, "ground_state": {"method": "r²SCAN", "program": "our DFT code", "energy_above_hull_meV_per_atom": 47, "magnetic_order_without_4f_moments": "ferromagnetic"}, "notes_on_the_results": {"notes": ["The plasma frequency is 2.06 eV in the ab plane and 2.34 along c, with a root mean square of 2.16.", "The resistivity times λ is 25.6 × 10⁻¹⁶ Ω m² in the ab plane and 22.2 along c, with a harmonic mean of 24.3.", "The mean plasma frequency is 1.88 eV for the majority spin and 1.06 eV for the minority spin, which add in squares. In these sums the two spins have 0.38 and 0.16 states per eV and atom, with root-mean-square velocities of 2.10 and 1.82 × 10⁵ m/s. With one relaxation time, the current's spin polarisation is 52%, in favour of the majority spin."]}, "run_times": {"this_property": ["Our DFT code, r²SCAN single point with band energies, 14 runs (22 atoms, 400 k-points, spin-polarised): from 42 s (bands at 44 k-points) to 93 s (bands at 160 k-points) on 16 vCPUs (AMD EPYC), summing to 18 min.", "BoltzTraP2, band interpolation and Boltzmann transport, 4 runs (22 atoms, 18 bands): from 5 s (44 irreducible k-points) to 8 s (663 irreducible k-points) on 4 vCPUs (AMD EPYC), summing to 25 s.", "Together these used 4.9 vCPU-hours."]}}